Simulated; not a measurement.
{"formula": "Y4Cu3Ag", "space_group": "Pmmm", "property": "relaxed structure and formation energy", "method": {"name": "r²SCAN", "program": "dft", "known_error": "On alloys and other crystals with few anions or none in our tests, it missed measured formation enthalpies by 0.05 eV per atom and volumes by 1.5% on average. Its competing phases and elements may have used any of our builds. Put on one zero, their energies agreed within 0.13 meV per atom in nine of ten, but about one magnetic run in fifty ended in another state."}, "notes": ["A learned potential took the relaxation's first steps, and DFT finished it. No distortion of lower symmetry was looked for, except any that an order of spins or orbitals brings, so the crystal may be unstable against one.", "The hull is built from a list of measured and predicted phases of these elements, in the same method. Most of those were relaxed by a learned potential and then loosely by DFT, which in a few left the potential's cell as it was.", "In our tests the cohesive energies of 22 transition metals missed by 0.4 eV per atom on average, and a compound carries its elements' errors in proportion.", "The states at the Fermi level are averaged over about 0.1 eV.", "A label such as Y1 counts that element's sites, in the structure's order.", "The formation energy is relative to hcp Y (ferromagnetic in r²SCAN, unlike the real metal; the moments lower that metal by about 40 meV per Y atom), fcc Cu and fcc Ag.", "Our list of phases has no other structure of this formula, so none was compared."], "structure": {"cell": {"a": 3.507, "b": 4.967, "c": 9.903}, "sites": [["Y", "1a", 0, 0, 0], ["Y", "1c", 0, 0, 0.5], ["Y", "2r", 0, 0.5, 0.2409], ["Cu", "1f", 0.5, 0.5, 0], ["Cu", "2s", 0.5, 0, 0.2494], ["Ag", "1h", 0.5, 0.5, 0.5]], "relaxed_in": "r²SCAN", "before_relaxation": {"source": "a calculated one from the Alexandria database", "space_group": "Pmmm", "cell": {"a": 3.519, "b": 5.007, "c": 9.976}, "sites": [["Y", "1a", 0, 0, 0], ["Y", "1c", 0, 0, 0.5], ["Y", "2r", 0, 0.5, 0.2408], ["Cu", "1f", 0.5, 0.5, 0], ["Cu", "2s", 0.5, 0, 0.2494], ["Ag", "1h", 0.5, 0.5, 0.5]]}}, "values": {"formation_energy_eV_per_atom": -0.238, "energy_above_hull_meV_per_atom": 25, "cohesive_energy_eV_per_atom": 4.12, "band_gap_eV": 0.0, "states_at_fermi_level_per_eV_per_atom": 0.54, "unenhanced_sommerfeld_coefficient_mJ_per_K2_per_mol_of_atoms": 1.28, "density_g_per_cm3": 6.3, "volume_Å3_per_atom": 21.57, "magnetic_order": "none", "dimensions_of_bonding": 3, "is_polar": false, "nearest_neighbours_Å": {"Y–Cu": 2.96, "Y–Ag": 3.04}, "neighbours": {"Y1": "8 Cu (4 at 3.03 and 4 at 3.04 Å) and 6 Y (4 at 3.44 and 2 at 3.51 Å)", "Y2": "4 Cu at 3.04 Å, 4 Ag at 3.04 Å and 6 Y (2 at 3.51 and 4 at 3.57 Å)", "Y3": "6 Cu (2 at 2.96 and 4 at 3.04 Å), 2 Ag at 3.11 Å and 6 Y (2 at 3.44, 2 at 3.51 and 2 at 3.57 Å)", "Cu1": "8 Y (4 at 2.96 and 4 at 3.04 Å) and 6 Cu (4 at 3.50 and 2 at 3.51 Å)", "Cu2": "8 Y (2 at 3.03 and 6 at 3.04 Å), 4 Cu (2 at 3.50 and 2 at 3.51 Å) and 2 Ag at 3.51 Å", "Ag": "8 Y (4 at 3.04 and 4 at 3.11 Å), 2 Ag at 3.51 Å and 4 Cu at 3.51 Å"}, "lowest_mixture_of_other_formulas": [{"formula": "YCu", "space_group": "Pnma", "share_of_atoms": 0.75, "formation_energy_eV_per_atom": -0.242, "structure_is_from": "the Materials Project"}, {"formula": "YAg", "space_group": "Pm-3m", "share_of_atoms": 0.25, "formation_energy_eV_per_atom": -0.323, "structure_is_from": "the Materials Project"}], "energy_above_that_mixture_meV_per_atom": 25}, "notes_on_the_results": {"notes": ["No lower state came from starting with parallel spins."]}, "run_times": {"relaxation_and_ground_state": ["The learned potential PET-MAD, first guess at the structure, which DFT may not use (8 atoms): 8 s on 4 vCPUs (Intel Xeon).", "r²SCAN single point, 5 runs (8 atoms): from 10 s (180 k-points, light settings) to 24 s (512 k-points) on 4 vCPUs, summing to 83 s.", "r²SCAN relaxation (8 atoms, 216 k-points, 4 steps): 9 s on 16 vCPUs (AMD EPYC).", "r²SCAN single point with band energies (8 atoms, 252 k-points, bands at 236 k-points): 11 s on 16 vCPUs (AMD EPYC).", "Together these used 11 vCPU-minutes."]}}